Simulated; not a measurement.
{"kind": "a ferroelectric domain wall's energy and its barrier to moving", "material": "InN", "phase": "wurtzite (P6₃mc), whose non-polar parent has flat hexagonal layers. That phase is assumed, and needn't be the stable one, nor switch in practice", "condition": "a bulk crystal strained across its polar axis, by −2% in both directions, with c relaxed, as in a film", "wall": "180° wall on (11-20), the armchair inversion boundary", "method": "Plane-wave PAW DFT at 0 K, with no applied field and no zero-point energy, in our DFT code, whose builds are named with the runs below. The main method is r²SCAN+rVV10, on whose forces the structures were relaxed. The periodic cell has 60 sites and two walls, and is 26 Å long. Its first two vectors are the single domain's, and its third was free, under that domain's own stress, so that the energies are enthalpies. The two domains were joined at a plane and relaxed, from 3 starts. The learned potential PET-MAD then relaxed 15 shaken or shifted copies of one wall, and found no other low form that passed our tests. The step is a climbing elastic band of 7 images, on which one wall moves by 1.73 Å to its next like place, everywhere at once. PET-MAD relaxed 4 starting paths, and DFT 1 of them, with steps that the potential proposed. All that was done again in r²SCAN and PBEsol, each from its own relaxed crystal. The values in LDA and HSE06 are single points on the main method's structures, stretched to each one's own lattice, which tend to agree better than separate relaxations would. Our DFT code's energies are on a 3×3×1 k-mesh through Γ, where the relaxations had it shifted, at a cutoff of 540 eV (510 in HSE06). Its search for lower electronic states was on for each of those points. They began as closed shells, and all of the main method's were also tested with spin. A real wall moves far more easily, by small nuclei and with the help of heat.", "numerical_checks": "In a few early wurtzites and PbTiO₃, VASP's wall energies and barriers on the same structures lay within 3% of these. In 19 walls a search three times as wide changed no energy by over 0.1%, and lowered no barrier by over 3.4 mJ/m² (7%). In short cells of 17 wurtzites and PbTiO₃ the RPA's wall energies lay 3 to 14% over r²SCAN's, and its barriers within 9%. In AgI, CuI and CuBr its energies were 25 to 290% higher, and its barriers up to 41%. In nine fluorites its energies lay within 3%, but for the Pbca wall's, which were about 10 mJ/m² (35 to 71%) lower, and its barriers were up to 54% higher. In longer cells GaN's values moved by under 1%, and the energy and barrier of PbTiO₃'s 90° wall by 1.5 and 11%.", "series": ["The 180° wall on (11-20), the armchair inversion boundary, in bulk InN that is strained across its polar axis, changing the biaxial strain"], "lab_check": "No measured barrier or binding energy was found, nor any directly measured wall energy, so those are unchecked. The main method met five of six marks on walls' structure and gap, which were set beforehand. At GaN's (10-10) wall one domain's Ga layers lie 7.5 pm along c from the other's N layers, against a measured 8 ± 1 (7% less), and the wall expands by 4.7 pm, against 0 ± 4, which is the miss (1.7% of the planes' spacing; Labat et al., doi:10.1021/acsnano.5b03857). That plane is lower than (11-20), as is seen. The gap there is unchanged within 0.4%, where luminescence suggests a fall of 0.55% (arXiv:1607.04036). That met its mark only barely, so small changes of a gap shouldn't be trusted. In GaN with 31% Sc, the steps between facing columns are 2% larger for the metals, and 15% smaller for N, than those imaged in a film that its authors modelled at that share (arXiv:2312.08645).", "doubts": ["Some of these results are doubtful; see the notes after them."], "wall_energy_mJ_per_m2": {"r²SCAN+rVV10": 295.8, "r²SCAN": 271.2, "PBEsol": 269.3, "LDA": 295.8, "HSE06": 263.4}, "barrier_to_one_step_mJ_per_m2": {"r²SCAN+rVV10": 258.7, "r²SCAN": 254.6, "PBEsol": 252.6, "LDA": 270.1, "HSE06": 261.1}, "agreement": "The methods agree on the sign of the wall's energy, and span 11% of the largest value. The methods agree on the sign of the barrier, and span 6% of the largest value.", "frame": "The wall lies in the xy plane, with the domain A above it and B below, and a step moves it upwards, so that B grows. From the non-polar parent, A's cations are shifted against its anions towards +x, and B's towards −x, and at a 90° wall both towards +z as well. A row is a line of atoms along x.", "in_r²SCAN+rVV10": {"single_domain": {"lattice_Å": {"a": 3.467, "c": 5.797}, "tensile_stress_GPa": {"a": -5.5, "c": 0.0}}, "expansion_across_the_wall_pm": 8, "offset_of_A's_cation_lattice_from_B's_along_x_and_y_pm": [72, 0], "rows_across_the_wall": {"columns": "element, height above the wall (Å), shift along x (Å) from the middle of its three anions in the basal plane and the two along c", "rows": ["In -6.1 -0.746", "In -6.1 -0.746", "In -4.3 -0.748", "In -4.3 -0.748", "In -2.6 -0.751", "In -2.6 -0.751", "In -0.9 -0.562", "In -0.9 -0.562", "In 0.9 0.562", "In 0.9 0.562", "In 2.6 0.751", "In 2.6 0.751", "In 4.3 0.748", "In 4.3 0.748", "In 6.1 0.746", "In 6.1 0.746"]}, "bonds_and_charges": {"about": "An ion's neighbours are the counter-ions within 1.27 times the mean of its three shortest bonds.", "in_a_domain": {"In": {"ions_by_number_of_neighbours": {"4": 2}, "shortest_mean_longest_bond_Å": [2.136, 2.14, 2.153], "least_and_most_Bader_charge": [1.56, 1.56]}, "N": {"least_and_most_Bader_charge": [-1.56, -1.56]}}, "within_2.9_Å_of_the_wall": {"In": {"ions_by_number_of_neighbours": {"4": 8}, "shortest_mean_longest_bond_Å": [2.099, 2.134, 2.188], "least_and_most_Bader_charge": [1.56, 1.57]}, "N": {"least_and_most_Bader_charge": [-1.57, -1.56]}}, "the_same_at_the_top_of_the_step": {"In": {"ions_by_number_of_neighbours": {"3": 1, "4": 5}, "shortest_mean_longest_bond_Å": [2.078, 2.128, 2.258], "least_and_most_Bader_charge": [1.53, 1.58]}, "N": {"least_and_most_Bader_charge": [-1.6, -1.55]}}}, "step": {"wall's_area_in_the_cell_Å2": 34.8, "images'_energies_meV": [0, 214, 479, 561, 458, 561, 482, 214, 0], "share_of_the_step's_dipole_by_formal_charges": [0.0, 0.12, 0.23, 0.33, 0.5, 0.67, 0.77, 0.88, 1.0], "furthest_move": "N, by 0.76 Å", "order": "The cell's 2 moving rows go one after another."}}, "in_r²SCAN": {"lattice_Å": {"a": 3.477, "c": 5.811}, "tensile_stress_GPa": {"a": -5.5, "c": 0.0}}, "in_PBEsol": {"lattice_Å": {"a": 3.466, "c": 5.803}, "tensile_stress_GPa": {"a": -5.3, "c": 0.0}}, "band_edges": {"about": "On the k-mesh, with the potentials lined up in the middles of the domains.", "r²SCAN+rVV10": {"gap_of_a_single_domain_eV": 0.02, "gap_of_the_cell_with_walls_eV": 0.071, "shifts_of_its_valence_and_conduction_edges_eV": [0.0, 0.06]}, "HSE06": {"gap_of_a_single_domain_eV": 0.713, "gap_of_the_cell_with_walls_eV": 0.776, "shifts_of_its_valence_and_conduction_edges_eV": [0.0, 0.06]}}, "structure_in_r²SCAN+rVV10": {"about": "The atoms within 5.5 Å of the plane where the domains were joined, in Å.", "cell": [[5.797, 0.0, 0.0], [0.0, 6.005, 0.0], [0.0, 3.003, 26.161]], "atoms": ["In -0.446 1.904 -4.371", "In 2.453 3.903 -4.371", "N 0.302 3.904 -4.369", "N 3.200 1.902 -4.369", "In -0.447 4.907 -2.634", "In 2.451 0.900 -2.634", "N 0.307 0.894 -2.640", "N 3.205 4.912 -2.640", "In -0.415 1.920 -0.927", "In 2.484 3.887 -0.927", "N 0.297 3.895 -0.931", "N 3.195 1.911 -0.931", "In 0.252 4.922 0.936", "In 3.151 0.884 0.936", "N -0.459 0.892 0.940", "N 2.440 4.914 0.940", "In 0.285 1.904 2.643", "In 3.184 3.902 2.643", "N -0.469 3.897 2.649", "N 2.429 1.910 2.649", "In 0.283 4.906 4.379", "In 3.182 0.900 4.379", "N -0.464 0.902 4.378", "N 2.435 4.905 4.378"]}, "notes_on_the_results": {"doubts": ["In r²SCAN+rVV10 the filled and empty levels of one structure lie only 0.02 eV apart, so its charges may not be where they are named.", "In LDA the filled and empty levels of one structure lie only 0.00 eV apart, so its charges may not be where they are named.", "In r²SCAN the filled and empty levels of one structure lie only 0.04 eV apart, so its charges may not be where they are named.", "In PBEsol the filled and empty levels of one structure lie only 0.00 eV apart, so its charges may not be where they are named."]}, "run_times": ["r²SCAN+rVV10 relaxation of the unit cell in our DFT code, with starts or steps proposed by the learned potential PET-MAD, and its Berry phases, 2 runs (4 atoms): 31 to 33 s each on 8 vCPUs (AMD EPYC).", "r²SCAN+rVV10 relaxations and elastic bands of a clean wall in our DFT code, with starts or steps proposed by the learned potential PET-MAD (60 atoms): 514 s on 16 vCPUs (AMD EPYC).", "r²SCAN+rVV10 single points in our DFT code, with a search for lower electronic states (60 atoms): 433 s on 16 vCPUs (Intel Xeon).", "LDA relaxation of the unit cell in our DFT code, with starts or steps proposed by the learned potential PET-MAD, 2 runs (4 atoms): 38 to 41 s each on 8 vCPUs (AMD EPYC).", "LDA single points in our DFT code, with a search for lower electronic states (60 atoms): 25 s on 16 vCPUs (AMD EPYC).", "HSE06 relaxation of the unit cell in our DFT code, with starts or steps proposed by the learned potential PET-MAD, 2 runs (4 atoms): 29 to 44 s each on 8 vCPUs (AMD EPYC).", "HSE06 single points in our DFT code, with a search for lower electronic states (60 atoms): 24 s on one H200.", "r²SCAN relaxation of the unit cell in our DFT code, with starts or steps proposed by the learned potential PET-MAD, and its Berry phases, 2 runs (4 atoms): 30 to 31 s each on 8 vCPUs (AMD EPYC).", "r²SCAN relaxations and elastic bands of a clean wall in our DFT code, with starts or steps proposed by the learned potential PET-MAD (60 atoms): 716 s on 16 vCPUs (Intel Xeon).", "r²SCAN single points in our DFT code, with a search for lower electronic states (60 atoms): 33 s on 16 vCPUs (AMD EPYC).", "PBEsol relaxation of the unit cell in our DFT code, with starts or steps proposed by the learned potential PET-MAD, 2 runs (4 atoms): 35 to 39 s each on 8 vCPUs (AMD EPYC).", "PBEsol relaxations and elastic bands of a clean wall in our DFT code, with starts or steps proposed by the learned potential PET-MAD (60 atoms): 331 s on 16 vCPUs (AMD EPYC).", "PBEsol single points in our DFT code, with a search for lower electronic states (60 atoms): 30 s on 16 vCPUs (Intel Xeon)."]}